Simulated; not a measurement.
{"formula": "IrV3O9", "space_group": "C2/c", "property": "large polarons", "method": {"name": "r²SCAN+U (U = 1 eV on V), by Fröhlich's model and Feynman's solution of it, from the band masses, the Born charges and the vibrations at Γ", "program": "dft", "known_error": "In our tests on six simple semiconductors and halides, the electrons' coupling lay within 20% of the value that follows from measurements in five (listed by Devreese, arXiv:cond-mat/0004497) and was half of it in CuCl (whose measured phonon we took from memory), and holes, edges of d or f bands and compounds of Pb, Bi or Po weren't tested."}, "notes": ["Spin–orbit coupling is left out. Where an edge is made of the levels of Ir, other than s levels, it can change that carrier's mass severalfold, and the other values change with the mass.", "Masses are in electron masses, at the polar phonons' energy from each band edge, and α is the Fröhlich coupling. The model leaves out short-range forces, which can trap a carrier whatever its α.", "Here k is in the reciprocal vectors of the cell that is given.", "The remaining notes are on the crystal's structure and ground state.", "In our tests on oxides, the gap in r²SCAN with a U missed measured ones by 0.5 eV on average, and was about as often too wide as too narrow."], "caution": "Some of these results are doubtful; see the notes after them.", "structure": {"cell": {"a": 14.066, "b": 6.984, "c": 10.05, "beta": 125.99}, "sites": [["Ir", "4c", 0.25, 0.25, 0], ["V", "4e", 0, 0.4751, 0.25], ["V", "8f", 0.1223, 0.1002, 0.1815], ["O", "4a", 0, 0, 0], ["O", "8f", 0.0734, 0.3271, 0.1958], ["O", "8f", 0.1023, 0.3916, 0.9099], ["O", "8f", 0.1619, 0.0391, 0.8421], ["O", "8f", 0.2319, 0.1254, 0.1618]], "relaxed_in": "r²SCAN+U (U = 1 eV on V)", "starting_structure": "a calculated one from the Alexandria database"}, "values": {"electron_frohlich_coupling": 0.998, "electron_polaron_binding_meV": 86, "electron_polaron_mass_m_e": 3.8, "hole_frohlich_coupling": null, "hole_polaron_binding_meV": null, "hole_polaron_mass_m_e": null, "mean_longitudinal_polar_phonon_meV": 85}, "ground_state": {"method": "r²SCAN+U", "program": "dft", "energy_above_hull_meV_per_atom": 17, "magnetic_order": "none"}, "notes_on_the_results": {"notes": ["ε∞ is 7.47 and ε₀ is 11.6, and 1/ε∞ − 1/ε₀, as a mean over directions, is 0.0474. The longitudinal polar modes that screen most lie between 35 and 120 meV. One mean stands for them only roughly.", "Electrons, at Γ: the conductivity mass is 3.1, and α uses ⟨√m⟩² = 2.6. Summed over the polar modes, α is 1.00, and with a mean phonon of 86 meV the length √(ħ/2mω) is 4.1 Å. The polaron is bound by 86.5 meV, and its mass is 3.8. With the band's anisotropy, the coupling adds to the polaron's mass, to first order, as α = 1.20 would in a round band. By direction and band, the masses run from about 1.3 to 8.1 or more, so one mass stands for them only roughly. So heavy a carrier, with so short a length, may really be a small polaron, which this model doesn't describe. Many carriers would lie further from the edge than the band was followed, so the conductivity mass and the polaron's mass are rough.", "Holes, at the zone-boundary point k = (0.5, 0.5, −0.5): the conductivity mass is 2.5, and α uses ⟨√m⟩² = 2.7. Summed over the polar modes, α is 1.06, and with a mean phonon of 84 meV the length √(ħ/2mω) is 4.1 Å. The polaron is bound by 90.8 meV, and its mass is 3.2. With the band's anisotropy, the coupling adds to the polaron's mass, to first order, as α = 1.46 would in a round band. By direction and band, the masses run from about 0.94 to 34 or more, so one mass stands for them only roughly. So heavy a carrier, with so short a length, may really be a small polaron, which this model doesn't describe. Many carriers would lie further from the edge than the band was followed, so the conductivity mass and the polaron's mass are rough. None of these numbers for the holes counts as a value, since in some directions their band turns back short of the energy at which its mass is fitted, so that the fitted masses jump from one direction to the next, and since in r²SCAN+U another valley at a point near k = (0, 0.37, 0), or a flat stretch of the band, lies within 0.05 eV of their edge, and the model leaves that out.", "Each band within 0.12 eV of an edge is calculated out to 0.4 Å⁻¹ from it, and interpolated smoothly between the calculated directions. The conductivity mass is from the carriers' mean squared speed in those bands, by Boltzmann's weights. Their kT is set to two fifths of the phonons' energy, so that a parabolic band's current would be carried at that energy.", "For the coupling and the range of masses, a band is taken as a parabola in each direction, which understates α and the polaron's mass where it flattens further out. Where it doesn't reach the phonons' energy, the parabola is fitted where it comes nearest to that, and is rough. In the coupling, a split-off band counts by its Boltzmann factor at 300 K, or is left out if it's over 0.04 eV away and flat in some direction. A polaron's mass is the conductivity mass times the factor that Feynman's whole solution gives for the ellipsoid that best fits its band.", "With so narrow a calculated gap, ε∞ and a light band's mass can be far off, and the polarons' values with them."]}, "run_times": {"this_property": ["r²SCAN+U DFPT Γ-point phonons, permittivity and Born charges with their ground state (26 atoms, 60 k-points, 96-point k-mesh for the field's response in a reduced basis): 10 min on one H100 GPU.", "r²SCAN+U single point with band energies, 5 runs (26 atoms, 108 k-points): from 9 s (bands at 5 k-points) to 39 s (bands at 189 k-points) on 16 vCPUs, summing to 1.8 min.", "r²SCAN+U single point with band energies (26 atoms, 108 k-points, bands at 169 k-points): 4.0 min on 4 vCPUs (Intel Xeon).", "Together these used 46 vCPU-minutes and 10 min of an H100."]}}